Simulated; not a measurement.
{"formula": "Li6CeU2N6", "space_group": "P-3", "property": "plasma frequency and Fermi velocity", "method": {"name": "r²SCAN", "program": "The DFT code and BoltzTraP2 26.3.1", "known_error": "In our tests on 28 metals, its plasma frequencies missed the measured ones by 13% in the median and were mostly too high, most of all in the magnets Fe and FeSn, at 1.7 and 2.6 times the measured."}, "notes": ["BoltzTraP2 interpolated the bands from 655 irreducible k-points. The sums over the Fermi surface are at 300 K, without spin–orbit coupling. The plasma frequency is Drude's, unscreened. All electrons are taken to have one mean free path λ, which isn't calculated. Correlations that make electrons heavier are left out.", "In reality an actinide's 5f bands are much changed by spin–orbit coupling and by correlation, which are left out, so these figures are only a rough guide wherever those bands reach the Fermi level.", "These are the figures of the magnetic order that is given, and can change much with that order.", "Where Ce's 4f states lie at the Fermi level, their correlation can make the real velocity and plasma frequency far lower.", "The remaining notes are on the crystal's structure and ground state.", "r²SCAN leaves the 4f electron of trivalent Ce at the Fermi level, which can make an insulator a metal. A partly filled 4f shell has several states in r²SCAN, and a calculation can end in one that is up to 0.1 eV per atom above the lowest.", "A partly filled 5f shell has several states in r²SCAN, and a calculation can end in one that is up to 0.1 eV per atom above the lowest, with another gap and another ranking of the magnetic orders. In our tests, r²SCAN's volumes for metals with moments on uranium ran from 4% too small to 7% too large. In our tests against measurement, r²SCAN bound U₂N₃ too strongly, by 0.12 to 0.15 eV per atom, though it had UN's formation energy right.", "DFT can miss strong correlation in the 5f bands of uranium, so the real states at the Fermi level may be quite different.", "r²SCAN can give a metal moments that are too large, or that the real one lacks, and can choose the wrong order."], "caution": "The crystal's structure or ground state is in some doubt; see the notes after the results.", "values": {"plasma_frequency_eV": 1.29, "rms_fermi_velocity_1e5_m_per_s": 1.45, "resistivity_times_mean_free_path_1e-16_ohm_m2": 46.7, "lowest_plasma_frequency_eV": 0.61, "highest_plasma_frequency_eV": 1.53, "resistivity_times_mean_free_path_along_best_axis_1e-16_ohm_m2": 33.2, "resistivity_times_mean_free_path_along_worst_axis_1e-16_ohm_m2": 253, "spin_polarisation_of_current_percent": 100}, "structure": {"cell": {"a": 6.191, "c": 5.432}, "sites": [["Li", "6g", 0.0595, 0.3734, 0.4052], ["Ce", "1a", 0, 0, 0], ["U", "2d", "1/3", "2/3", 0.9778], ["N", "6g", 0.0104, 0.6489, 0.2245]], "relaxed_in": "r²SCAN", "starting_structure": "a calculated one, made by putting other elements into a structure from the Materials Project or the Crystallography Open Database and relaxing it with the learned potential PET-OMat"}, "ground_state": {"method": "r²SCAN", "program": "dft", "energy_above_hull_meV_per_atom": 2, "magnetic_order": "ferromagnetic", "kind_of_order_is_decided_in_this_method": false}, "notes_on_the_results": {"notes": ["The plasma frequency is 1.53 eV in the ab plane and 0.61 along c, with a root mean square of 1.29.", "The resistivity times λ is 33.2 × 10⁻¹⁶ Ω m² in the ab plane and 253 along c, with a harmonic mean of 46.7.", "The mean plasma frequency is 1.29 eV for the majority spin and 0.01 eV for the minority spin, which add in squares. In these sums the two spins have 0.37 and 0.00 states per eV and atom. With one relaxation time, the current's spin polarisation is 100%, in favour of the majority spin.", "The remaining notes are on the crystal's structure and ground state.", "The ground state's moments on uranium are the spins alone, without the orbital moments that spin–orbit coupling brings. The real moments on uranium, and their order, may be quite different, and in many such metals they vanish.", "The magnetic order is undecided, since the lowest states are too close to rank with confidence."]}, "run_times": {"this_property": ["r²SCAN single point with band energies, 5 runs (15 atoms, 576 k-points, spin-polarised): from 24 s (bands at 206 k-points) to 47 s (bands at 88 k-points) on 16 vCPUs, summing to 2.9 min.", "BoltzTraP2, band interpolation and Boltzmann transport, 3 runs (15 atoms, 8 bands): from 4 s (88 irreducible k-points) to 6 s (655 irreducible k-points) on 4 vCPUs (AMD EPYC), summing to 14 s.", "Together these used 48 vCPU-minutes."]}}